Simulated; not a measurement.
{"formula": "PdSe2", "space_group": "C2/c", "property": "surface energy and band edges", "of": {"face": "(1 1 0)", "termination": "half a plane of Pd, with Se at 0.87 Å beneath it as cut"}, "method": {"name": "r²SCAN on a slab, with HSE06 for the band edges that are marked so", "program": "dft", "known_error": "In our tests on ten faces, ionisation energies were on average 0.4 eV off in HSE06 and 0.8 in r²SCAN, and up to 1.1 and 1.7 too low (MgO), and seven faces' affinities 0.3 and 0.4 eV off on average, and up to 0.9 and 1.2; the surface energy is untested."}, "notes": ["The cut leaves half of one plane on each side, and a face that ends in a whole plane can have very different values.", "The cut breaks 15.0 Pd–Se (2.48 to 3.04 Å) bonds per nm², for the two new faces together.", "The slab is bare and stoichiometric. A learned potential (PET-OMat) chose its cut and starting positions, from which r²SCAN relaxed it, with its middle held. A reconstruction may have been missed."], "caution": "Some of these results are doubtful; see the notes after them.", "structure": {"cell": {"a": 10.95, "b": 4.184, "c": 6.712, "beta": 124.91}, "sites": [["Pd", "4c", 0.25, 0.25, 0], ["Se", "8f", 0.109, 0.1623, 0.556]], "relaxed_in": "r²SCAN", "starting_structure": "a calculated one from the Open Quantum Materials Database", "slab": {"atoms": 72, "thickness_A": 22.8, "surface_cell": {"a": 6.71, "b": 9.92, "gamma": 87.4}}}, "values": {"surface_energy_J_per_m2": 0.65, "ionisation_energy_eV": 5.19, "electron_affinity_eV": 5.05, "ionisation_energy_hse06_eV": 5.59, "electron_affinity_hse06_eV": 4.88, "gap_at_face_eV": 0.14, "tensile_surface_stress_averaged_over_directions_N_per_m": -0.6, "outer_atoms_move_out_from_slab_middle_A": {"Pd": -1.31}}, "measured": ["Measured on PdSe2 (Pbca): electron affinity 4.35 eV (nanostructure, 10.5 nm thick nanosheet)."], "ground_state": {"method": "r²SCAN", "program": "dft", "energy_above_hull_meV_per_atom": 0, "magnetic_order": "none"}, "notes_on_the_results": {"notes": ["Relaxing forms new Pd–Se bonds of 2.75 Å in place of severed ones.", "It moves Pd atoms by up to 1.5 Å, so the values are of a face that has rearranged, and may no longer end as it was cut.", "The remaining notes are on the crystal's structure and ground state.", "In r²SCAN, a gap as narrow as this crystal's is often half the real one, or less."]}, "run_times": {"this_property": ["The learned potential PET-OMat, first guess at the structure, which DFT may not use (6 atoms): 9 s on 4 vCPUs (Intel Xeon).", "The learned potential PET-OMat, screening and relaxations of candidate slabs, 3 runs (at most 128 atoms): from 31 s (1 face) to 4.7 min (15 faces) on 16 vCPUs (AMD EPYC), summing to 6.7 min.", "r²SCAN relaxation in a fixed cell, 8 runs (cell with vacuum): from 1.9 min (18 atoms, 81 k-points, 2 steps) to 24 min (72 atoms, 12 k-points, 4 steps) on 16 vCPUs, summing to 60 min.", "r²SCAN single point, 12 runs: from 21 s (6 atoms, 1,755 k-points) to 4.7 min (72 atoms, 15 k-points, cell with vacuum) on 16 vCPUs, summing to 26 min.", "r²SCAN single point, 4 runs: from 22 s (6 atoms, 225 k-points) to 64 s (12 atoms, 135 k-points) on 4 vCPUs (Intel Xeon), summing to 3.1 min.", "HSE06 single point with band energies, 3 runs (6 atoms, 135 k-points): from 71 s (bands at 1 k-point) to 2.1 min (bands at 7 k-points) on 16 vCPUs, summing to 4.6 min.", "HSE06 single point, 3 runs: from 45 s (6 atoms, 135 k-points) to 15 min (24 atoms, 15 k-points, cell with vacuum) on 16 vCPUs, summing to 28 min.", "HSE06 single point (48 atoms, 6 k-points, cell with vacuum): 73 min on 32 vCPUs (Intel Xeon).", "r²SCAN single point with band energies, 2 runs (6 atoms, bands at 1 k-point): 10 s (135 k-points) and 11 s (196 k-points) on 4 vCPUs (AMD EPYC).", "r²SCAN single point with band energies (72 atoms, 15 k-points, bands at 17 k-points, cell with vacuum): 15 min on 16 vCPUs (AMD EPYC).", "Together these used 77 vCPU-hours.", "These runs were for 4 cuts of its faces together."]}}